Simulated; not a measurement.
{"formula": "BaErMn2O5", "space_group": "P4/nmm", "property": "band gap", "method": {"name": "HSE06, without phonons or spin–orbit coupling", "program": "our DFT code", "known_error": "In our tests on 44 magnetic insulators of 3d metals, HSE06 missed the measured gap, mostly an edge of absorption, by 0.7 eV on average, and was usually too wide."}, "notes": ["HSE06's band edges were sought on its k-mesh, at points where the ground state's bands lie at or near their edges, and where its own levels pointed to a narrower gap. So a place that symmetry doesn't fix is usually taken from those bands, and is only rough.", "Real 4f levels can lie within the gap, and absorb light below it.", "HSE06 can hold up moments and open a false gap in a compound that is really a metal, as many with one d electron or a mixed valence are.", "Coordinates of k are in the reciprocal axes of the conventional cell.", "The remaining notes are on the crystal's structure and ground state.", "Er is calculated as trivalent, with its 4f electrons held in the core, so their moment and levels are left out. Its PAW file is pslibrary's, regenerated with an added f projector that was set by agreement with VASP.", "r²SCAN+U can choose the wrong magnetic order, or give one to a crystal that really has none."], "caution": "The crystal's structure or ground state is in some doubt; see the notes after the results.", "values": {"band_gap_eV": 0.84, "gap_type": "indirect", "valence_top_at": "X", "conduction_bottom_at": "M", "least_direct_gap_eV": 1.95, "least_direct_gap_at": "near k = (0.5, 0.33, 0)", "sizes_of_the_largest_moments_within_atomic_spheres_μB": {"Mn": 3.94}}, "structure": {"origin_choice": 2, "cell": {"a": 5.542, "c": 7.58}, "sites": [["Ba", "2a", 0.75, 0.25, 0], ["Er", "2b", 0.75, 0.25, 0.5], ["Mn", "2c", 0.25, 0.25, 0.2622], ["Mn", "2c", 0.25, 0.25, 0.7231], ["O", "2c", 0.25, 0.25, 0.995], ["O", "8j", 0.0061, 0.0061, 0.6812]], "relaxed_in": "r²SCAN+U (U = 1.7 eV on Mn)", "starting_structure": "a calculated one from the Materials Project"}, "ground_state": {"method": "r²SCAN+U", "program": "our DFT code", "energy_above_hull_meV_per_atom": 0, "band_gap_eV": 0.0, "magnetic_order_without_4f_moments": "antiferromagnetic", "kind_of_order_is_decided_in_this_method": false}, "notes_on_the_results": {"notes": ["The structure was relaxed as a metal's, since r²SCAN+U leaves it no gap.", "The remaining notes are on the crystal's structure and ground state.", "The Mn ions lie on a symmetry axis and, by a rough count from the net moment, may have their d level partly filled, and no run started from a Jahn–Teller distortion that alternates from ion to ion. So r²SCAN+U could have missed a gap that needs such a distortion, or an order of the orbitals or charges.", "The crystal comes out as a metal with its U, which suits insulators: a U favours moments, and an order of charges or orbitals that would open a gap can be missed."]}, "run_times": {"this_property": ["Our DFT code, HSE06 single point with band energies, 6 runs (18 atoms, 64 k-points, spin-polarised): from 3.7 min (bands at 1 k-point) to 10 min (bands at 8 k-points) on 16 vCPUs (AMD EPYC), summing to 39 min.", "Our DFT code, PBEsol+U single point, 2 runs (18 atoms, 18 k-points, spin-polarised): 16 to 19 s each on 4 vCPUs (AMD EPYC).", "Our DFT code, PBEsol+U search for the lowest filling of the orbitals (18 atoms, 18 k-points, spin-polarised, light settings): 15 s on 4 vCPUs (AMD EPYC).", "Together these used 11 vCPU-hours."]}}